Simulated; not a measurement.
{"formula": "Hf3ZrN4", "space_group": "P6_3/mmc", "property": "plasma frequency and Fermi velocity", "method": {"name": "r²SCAN", "program": "The DFT code and BoltzTraP2 26.3.1", "known_error": "In our tests on 28 metals, its plasma frequencies missed the measured ones by 13% in the median and were mostly too high, most of all in the magnets Fe and FeSn, at 1.7 and 2.6 times the measured."}, "notes": ["BoltzTraP2 interpolated the bands from 644 irreducible k-points. The sums over the Fermi surface are at 300 K, without spin–orbit coupling. The plasma frequency is Drude's, unscreened. All electrons are taken to have one mean free path λ, which isn't calculated. Correlations that make electrons heavier are left out."], "values": {"plasma_frequency_eV": 3.95, "rms_fermi_velocity_1e5_m_per_s": 5.89, "resistivity_times_mean_free_path_1e-16_ohm_m2": 20.3, "lowest_plasma_frequency_eV": 3.8, "highest_plasma_frequency_eV": 4.24, "resistivity_times_mean_free_path_along_best_axis_1e-16_ohm_m2": 19.6, "resistivity_times_mean_free_path_along_worst_axis_1e-16_ohm_m2": 20.6}, "structure": {"cell": {"a": 3.194, "c": 21.244}, "sites": [["Hf", "2a", 0, 0, 0], ["Hf", "4f", "1/3", "2/3", 0.6236], ["Zr", "2c", "1/3", "2/3", 0.25], ["N", "4e", 0, 0, 0.1822], ["N", "4f", "1/3", "2/3", 0.063]], "relaxed_in": "r²SCAN", "starting_structure": "a calculated one from the Alexandria database"}, "ground_state": {"method": "r²SCAN", "program": "dft", "energy_above_hull_meV_per_atom": 30, "magnetic_order": "none"}, "notes_on_the_results": {"notes": ["The plasma frequency is 3.80 eV in the ab plane and 4.24 along c, with a root mean square of 3.95. On their own k-mesh, these sums have 0.20 states per eV and atom at the Fermi level.", "The resistivity times λ is 20.6 × 10⁻¹⁶ Ω m² in the ab plane and 19.6 along c, with a harmonic mean of 20.3."]}, "run_times": {"this_property": ["r²SCAN single point with band energies, 7 runs (16 atoms, 288 k-points): from 12 s (bands at 54 k-points) to 30 s (bands at 644 k-points) on 16 vCPUs (AMD EPYC), summing to 2.8 min.", "BoltzTraP2, band interpolation and Boltzmann transport, 4 runs (16 atoms, 8 bands): from 8 s (255 irreducible k-points) to 14 s (144 irreducible k-points) on 4 vCPUs (AMD EPYC), summing to 43 s.", "Together these used 48 vCPU-minutes."]}}